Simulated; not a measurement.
{"formula": "CrAs4", "space_group": "C2/c", "property": "magnetic moments under pressure", "method": {"name": "r²SCAN, from cells of slightly less and more volume with the shape and atoms relaxed, at 0 K", "program": "dft", "known_error": "In our tests of r²SCAN on three strongly magnetic metals, the net moment's fall with pressure was within 12% of the measured one in two of them, but three times too small in YFe₂, and in 29 crystals whose d ln m/d ln V was 1 or more, another meta-GGA found no magnetic order in half, and typically differed by a factor of two in the rest."}, "notes": ["The remaining notes are on the crystal's structure and ground state.", "r²SCAN puts the magnetic metals Cr, Fe and Co too low in energy beside many of their compounds, so one that has been made can seem unstable, most of all where that element is among its competing phases.", "r²SCAN can give a metal moments that are too large, or that the real one lacks, and can choose the wrong order."], "caution": "The crystal's structure or ground state is in some doubt; see the notes after the results.", "values": {"log_moment_slope_with_log_volume": 2.19, "hydrostatic_bulk_modulus_GPa": 56.7}, "structure": {"cell": {"a": 5.609, "b": 11.683, "c": 6.691, "beta": 113.17}, "sites": [["Cr", "4e", 0, 0.0773, 0.25], ["As", "8f", 0.2319, 0.2672, 0.8142], ["As", "8f", 0.24, 0.4294, 0.3377]], "relaxed_in": "r²SCAN", "starting_structure": "a calculated one from the Alexandria database"}, "ground_state": {"method": "r²SCAN", "program": "dft", "energy_above_hull_meV_per_atom": 59, "magnetic_order": "antiferromagnetic"}, "notes_on_the_results": {"notes": ["With 2% less and more volume (steps of 0.02 in ln V), and the shape and atoms relaxed, in the same magnetic order, the pressure changes by +1.22 and −1.05 GPa, which is a bulk modulus of 56.7 GPa. Each 1% of volume changes a by 0.30%, b by 0.31% and c by 0.42%, and the angles too.", "The integral of the spin density's size, which is 0.68 μB per atom, changes by −4.30% when squeezed and by +4.45% when stretched, so d ln m/d ln V is 2.19.", "The remaining notes are on the crystal's structure and ground state.", "Against the structure on which the magnetic orders were first compared, the lowest one's relaxation strains the crystal by up to 1.2%."]}, "run_times": {"this_property": ["r²SCAN relaxation in a fixed cell, 11 runs (20 atoms, 240 k-points, spin-polarised): from 2.3 min (2 steps) to 6.5 min (4 steps) on 16 vCPUs (Intel Xeon), summing to 44 min."]}}